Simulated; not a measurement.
{"formula": "Sc4C2BiAs", "space_group": "P-6m2", "property": "optical response and colour of a metal", "method": {"name": "r²SCAN", "program": "dft", "known_error": "In our tests on 21 metals, its reflectance near 633 nm missed the measured one by 4 percentage points in the median, but by 19 to 28 in copper, TiN and AuAl₂, and in an earlier test by 38 in VN."}, "notes": ["The spectrum is that of independent particles, without local fields or spin–orbit coupling. The free electrons' damping isn't calculated, but taken as 0.1 eV. The transitions between bands are smeared by 0.1 eV, and their lifetimes, which would smooth peaks and dips, are left out.", "A reflectance is a flat surface's at normal incidence, and the colour is that of its mirror reflection in daylight. They and ε are means over polarisations. The film is free-standing and has that mean ε, and the sunlight is AM1.5G. The sphere is far smaller than the wavelength, and a value for a range is a mean over photon energy. The dip is the lowest clear local minimum from 390 to 750 nm, and its place is only rough.", "The lowest plasmon is taken as the first energy at which ε₁ rises through zero with an ε₂ under 2, or under 5 if that zero is sharp. The strongest peak of energy loss can lie far higher. Over 8 eV ε₁ often grazes zero, so the plasmon can be many eV wide, and another zero could have counted. Its energy hasn't been tested against measurement."], "values": {"unscreened_plasma_energy_of_free_electrons_eV": 4.53, "least_unscreened_plasma_energy_over_polarisations_eV": 0.17, "polarisation_of_plasmon_and_onset": "across c", "lowest_plasmon_eV": 13.55, "interband_onset_eV": null, "reflectance_percent": {"450 nm": 46, "550 nm": 50, "633 nm": 45, "650 nm": 45}, "permittivity_at_633_nm": {"ε1": 7.6, "ε2": 13}, "dip_in_reflectance": {"wavelength_nm": 740, "reflectance_percent": 40}, "interband_ε2": {"0.5 eV": 8.5, "0.75 eV": 12, "1 eV": 15, "1.25 eV": 11, "1.5 eV": 8.3, "2 eV": 14, "3 eV": 9.7, "5 eV": 8.5}, "colour_CIELAB": {"L*": 75, "a*": -5, "b*": 3, "C*": 6}, "sunlight_absorbed_by_an_opaque_piece_percent": 48, "daylight_through_a_10_nm_film_percent": 29, "width_of_hyperbolic_range_eV": 0.49, "absorption_of_a_small_sphere_in_water_um2_per_um3": {"400 to 700 nm": 18, "700 to 1350 nm": 7.3}, "mean_interband_ε2_from_800_to_2500_nm": 11}, "structure": {"cell": {"a": 3.447, "c": 13.735}, "sites": [["Sc", "2g", 0, 0, 0.3607], ["Sc", "2h", "1/3", "2/3", 0.185], ["C", "2i", "2/3", "1/3", 0.2655], ["Bi", "1a", 0, 0, 0], ["As", "1d", "1/3", "2/3", 0.5]], "relaxed_in": "r²SCAN", "starting_structure": "a calculated one from the Open Quantum Materials Database"}, "ground_state": {"method": "r²SCAN", "program": "dft", "energy_above_hull_meV_per_atom": 47, "magnetic_order": "none"}, "notes_on_the_results": {"notes": ["The free electrons' plasma energy is 4.53 eV (5.5 across c and 0.2 along c). The plasmon is given for light polarised across c, where the crystal conducts best. That polarisation's ε₁ first rises through zero at 1.64 eV, but with an ε₂ of 9.0 that is too damped to count as a plasmon. The lowest zero that is sharp, or has little loss, is the plasmon at 13.55 eV.", "Up to 8 eV, the mean ε₂ of the transitions between bands has local peaks of 17 at 0.9 eV, 16 at 2.2 eV and 12 at 3.8 eV. For light polarised across c, the ε₂ of the transitions between bands is already over 1 at 0.3 eV, the lowest energy that is looked at, so no onset is given. A clear window, in which it stays under 1 just above the plasmon, is looked for only where the plasmon lies under 5 eV.", "Between 0.5 and 5 eV, a small sphere of it in water absorbs with its most prominent peak at 3.12 eV, where its cross-section for each volume is 30 μm² per μm³ and ε is 0.12 + 7.3i for the polarisation that absorbs most. By 5 eV that cross-section has risen further, to 54. The sphere's plasmon needs ε₁ near −3.5 and a small ε₂.", "From 0.3 eV, the lowest energy that is looked at, to 0.79 eV the crystal is hyperbolic: ε₁ is negative for one polarisation and positive for another, and in both larger in size than ε₂. The loss matters least at 0.50 eV, where ε is −113 + 33i across c and 21 + 6.2i along c. Its upper end is set by the negative ε₁, and just beyond it ε is −25 + 25i across c."]}, "run_times": {"this_property": ["r²SCAN single point with independent-particle optics (8 atoms, 676 k-points, 104 bands, k·p interpolation between the k-points): 78 s on 4 vCPUs (AMD EPYC)."]}}